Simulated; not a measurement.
{"formula": "Sr20Ta8O39", "space_group": "P1", "property": "electric field gradients and quadrupole couplings", "method": {"name": "r²SCAN", "program": "dft", "known_error": "In our tests on 74 crystals, 83 quadrupole couplings of various elements lay typically 10% from the measured ones, and within 25% four times in five, though small ones can be far off."}, "notes": ["The gradients are for atoms at rest. Vzz is the tensor's principal value of largest size. A coupling is the size of eQVzz/h, for the isotope's tabulated quadrupole moment Q (Stone, IAEA, INDC(NDS)-0833, 2021). A site's number counts its element's sites in the structure's order.", "Spin–orbit coupling is left out, which can move the gradients at and beside Ta. In our tests it moved some heavy elements' by next to nothing, and Bi's in Bi₂Se₃ by over half."], "caution": "Some of these results are doubtful; see the notes after them.", "values": {"sites": {"Sr1": {"Vzz_1e21_V_per_m2": -8.1, "asymmetry": 0.96, "isotope": "87Sr", "quadrupole_coupling_size_MHz": 59.7, "highest_NQR_line_MHz": 9.17}, "Sr2": {"Vzz_1e21_V_per_m2": -3.48, "asymmetry": 0.44, "isotope": "87Sr", "quadrupole_coupling_size_MHz": 25.7, "highest_NQR_line_MHz": 4.21}, "Sr3": {"Vzz_1e21_V_per_m2": -8.96, "asymmetry": 0.79, "isotope": "87Sr", "quadrupole_coupling_size_MHz": 66.1, "highest_NQR_line_MHz": 10.4}, "Sr4": {"Vzz_1e21_V_per_m2": 2.42, "asymmetry": 0.3, "isotope": "87Sr", "quadrupole_coupling_size_MHz": 17.9, "highest_NQR_line_MHz": 2.96}, "Sr5": {"Vzz_1e21_V_per_m2": 7.36, "asymmetry": 0.99, "isotope": "87Sr", "quadrupole_coupling_size_MHz": 54.3, "highest_NQR_line_MHz": 8.29}, "Sr6": {"Vzz_1e21_V_per_m2": 2.44, "asymmetry": 0.28, "isotope": "87Sr", "quadrupole_coupling_size_MHz": 18.0, "highest_NQR_line_MHz": 2.98}, "Sr7": {"Vzz_1e21_V_per_m2": 7.31, "asymmetry": 0.98, "isotope": "87Sr", "quadrupole_coupling_size_MHz": 53.9, "highest_NQR_line_MHz": 8.24}, "Sr8": {"Vzz_1e21_V_per_m2": -9.37, "asymmetry": 0.89, "isotope": "87Sr", "quadrupole_coupling_size_MHz": 69.1, "highest_NQR_line_MHz": 10.7}, "Sr9": {"Vzz_1e21_V_per_m2": -0.81, "asymmetry": 0.48, "isotope": "87Sr", "quadrupole_coupling_size_MHz": 6.01, "highest_NQR_line_MHz": 0.982}, "Sr10": {"Vzz_1e21_V_per_m2": -7.55, "asymmetry": 0.91, "isotope": "87Sr", "quadrupole_coupling_size_MHz": 55.7, "highest_NQR_line_MHz": 8.62}, "Sr11": {"Vzz_1e21_V_per_m2": -8.71, "asymmetry": 0.75, "isotope": "87Sr", "quadrupole_coupling_size_MHz": 64.2, "highest_NQR_line_MHz": 10.2}, "Sr12": {"Vzz_1e21_V_per_m2": -10.0, "asymmetry": 0.58, "isotope": "87Sr", "quadrupole_coupling_size_MHz": 73.9, "highest_NQR_line_MHz": 12.0}, "Sr13": {"Vzz_1e21_V_per_m2": -4.76, "asymmetry": 0.93, "isotope": "87Sr", "quadrupole_coupling_size_MHz": 35.1, "highest_NQR_line_MHz": 5.42}, "Sr14": {"Vzz_1e21_V_per_m2": 8.27, "asymmetry": 0.97, "isotope": "87Sr", "quadrupole_coupling_size_MHz": 61.0, "highest_NQR_line_MHz": 9.34}, "Sr15": {"Vzz_1e21_V_per_m2": 3.7, "asymmetry": 0.82, "isotope": "87Sr", "quadrupole_coupling_size_MHz": 27.3, "highest_NQR_line_MHz": 4.28}, "Sr16": {"Vzz_1e21_V_per_m2": -5.28, "asymmetry": 0.38, "isotope": "87Sr", "quadrupole_coupling_size_MHz": 38.9, "highest_NQR_line_MHz": 6.41}, "Sr17": {"Vzz_1e21_V_per_m2": -4.76, "asymmetry": 0.89, "isotope": "87Sr", "quadrupole_coupling_size_MHz": 35.1, "highest_NQR_line_MHz": 5.46}, "Sr18": {"Vzz_1e21_V_per_m2": 8.24, "asymmetry": 0.97, "isotope": "87Sr", "quadrupole_coupling_size_MHz": 60.8, "highest_NQR_line_MHz": 9.32}, "Sr19": {"Vzz_1e21_V_per_m2": -9.99, "asymmetry": 0.59, "isotope": "87Sr", "quadrupole_coupling_size_MHz": 73.7, "highest_NQR_line_MHz": 11.9}, "Sr20": {"Vzz_1e21_V_per_m2": -8.53, "asymmetry": 0.82, "isotope": "87Sr", "quadrupole_coupling_size_MHz": 62.9, "highest_NQR_line_MHz": 9.9}, "Ta1": {"Vzz_1e21_V_per_m2": null}, "Ta2": {"Vzz_1e21_V_per_m2": -22.8, "asymmetry": 0.27, "isotope": "181Ta", "quadrupole_coupling_size_MHz": 1750, "highest_NQR_line_MHz": 372}, "Ta3": {"Vzz_1e21_V_per_m2": -2.65, "asymmetry": 0.75, "isotope": "181Ta", "quadrupole_coupling_size_MHz": 203, "highest_NQR_line_MHz": 41.0}, "Ta4": {"Vzz_1e21_V_per_m2": 4.11, "asymmetry": 0.59, "isotope": "181Ta", "quadrupole_coupling_size_MHz": 315, "highest_NQR_line_MHz": 65.1}, "Ta5": {"Vzz_1e21_V_per_m2": null}, "Ta6": {"Vzz_1e21_V_per_m2": -23.9, "asymmetry": 0.51, "isotope": "181Ta", "quadrupole_coupling_size_MHz": 1829, "highest_NQR_line_MHz": 381}, "Ta7": {"Vzz_1e21_V_per_m2": -24.1, "asymmetry": 0.51, "isotope": "181Ta", "quadrupole_coupling_size_MHz": 1846, "highest_NQR_line_MHz": 385}, "Ta8": {"Vzz_1e21_V_per_m2": 4.33, "asymmetry": 0.62, "isotope": "181Ta", "quadrupole_coupling_size_MHz": 332, "highest_NQR_line_MHz": 68.2}, "O1": {"Vzz_1e21_V_per_m2": 1.66, "asymmetry": 0.24, "Vzz_axis": "at 29° to its shortest bond (to Ta)", "isotope": "17O", "quadrupole_coupling_size_MHz": 1.03, "highest_NQR_line_MHz": 0.306}, "O2": {"Vzz_1e21_V_per_m2": -3.71, "asymmetry": 0.11, "Vzz_axis": "at 90° to its shortest bond (to Ta)", "isotope": "17O", "quadrupole_coupling_size_MHz": 2.3, "highest_NQR_line_MHz": 0.687}, "O3": {"Vzz_1e21_V_per_m2": 1.02, "asymmetry": 0.82, "Vzz_axis": "at 85° to its shortest bond (to Ta)", "isotope": "17O", "quadrupole_coupling_size_MHz": 0.628, "highest_NQR_line_MHz": 0.171}, "O4": {"Vzz_1e21_V_per_m2": 1.58, "asymmetry": 0.53, "Vzz_axis": "at 76° to its shortest bond (to Ta)", "isotope": "17O", "quadrupole_coupling_size_MHz": 0.979, "highest_NQR_line_MHz": 0.28}, "O5": {"Vzz_1e21_V_per_m2": 1.38, "asymmetry": 0.76, "Vzz_axis": "at 63° to its shortest bond (to Ta)", "isotope": "17O", "quadrupole_coupling_size_MHz": 0.854, "highest_NQR_line_MHz": 0.235}, "O6": {"Vzz_1e21_V_per_m2": 1.12, "asymmetry": 0.68, "Vzz_axis": "at 81° to its shortest bond (to Ta)", "isotope": "17O", "quadrupole_coupling_size_MHz": 0.693, "highest_NQR_line_MHz": 0.193}, "O7": {"Vzz_1e21_V_per_m2": 1.48, "asymmetry": 0.52, "Vzz_axis": "at 87° to its shortest bond (to Ta)", "isotope": "17O", "quadrupole_coupling_size_MHz": 0.913, "highest_NQR_line_MHz": 0.261}, "O8": {"Vzz_1e21_V_per_m2": 0.59, "asymmetry": 0.8, "Vzz_axis": "at 76° to its shortest bond (to Ta)", "isotope": "17O", "quadrupole_coupling_size_MHz": 0.368, "highest_NQR_line_MHz": 0.101}, "O9": {"Vzz_1e21_V_per_m2": 1.56, "asymmetry": 0.54, "Vzz_axis": "at 76° to its shortest bond (to Ta)", "isotope": "17O", "quadrupole_coupling_size_MHz": 0.967, "highest_NQR_line_MHz": 0.276}, "O10": {"Vzz_1e21_V_per_m2": -3.8, "asymmetry": 0.08, "Vzz_axis": "at 90° to its shortest bond (to Ta)", "isotope": "17O", "quadrupole_coupling_size_MHz": 2.35, "highest_NQR_line_MHz": 0.704}, "O11": {"Vzz_1e21_V_per_m2": 1.16, "asymmetry": 0.66, "Vzz_axis": "at 76° to its shortest bond (to Ta)", "isotope": "17O", "quadrupole_coupling_size_MHz": 0.718, "highest_NQR_line_MHz": 0.201}, "O12": {"Vzz_1e21_V_per_m2": -0.39, "asymmetry": 0.76, "Vzz_axis": "at 39° to its shortest bond (to Ta)", "isotope": "17O", "quadrupole_coupling_size_MHz": 0.24, "highest_NQR_line_MHz": 0.066}, "O13": {"Vzz_1e21_V_per_m2": 0.88, "asymmetry": 0.47, "Vzz_axis": "at 72° to its shortest bond (to Ta)", "isotope": "17O", "quadrupole_coupling_size_MHz": 0.544, "highest_NQR_line_MHz": 0.157}, "O14": {"Vzz_1e21_V_per_m2": -0.88, "asymmetry": 0.44, "Vzz_axis": "at 33° to its shortest bond (to Ta)", "isotope": "17O", "quadrupole_coupling_size_MHz": 0.544, "highest_NQR_line_MHz": 0.158}, "O15": {"Vzz_1e21_V_per_m2": 0.91, "asymmetry": 0.88, "Vzz_axis": "at 89° to its shortest bond (to Ta)", "isotope": "17O", "quadrupole_coupling_size_MHz": 0.562, "highest_NQR_line_MHz": 0.152}, "O16": {"Vzz_1e21_V_per_m2": 1.57, "asymmetry": 0.27, "Vzz_axis": "at 31° to its shortest bond (to Ta)", "isotope": "17O", "quadrupole_coupling_size_MHz": 0.969, "highest_NQR_line_MHz": 0.287}, "O17": {"Vzz_1e21_V_per_m2": 1.46, "asymmetry": 0.55, "Vzz_axis": "at 87° to its shortest bond (to Ta)", "isotope": "17O", "quadrupole_coupling_size_MHz": 0.901, "highest_NQR_line_MHz": 0.257}, "O18": {"Vzz_1e21_V_per_m2": 1.53, "asymmetry": 0.51, "Vzz_axis": "at 27° to its shortest bond (to Ta)", "isotope": "17O", "quadrupole_coupling_size_MHz": 0.95, "highest_NQR_line_MHz": 0.273}, "O19": {"Vzz_1e21_V_per_m2": 1.7, "asymmetry": 0.89, "Vzz_axis": "at 75° to its shortest bond (to Ta)", "isotope": "17O", "quadrupole_coupling_size_MHz": 1.05, "highest_NQR_line_MHz": 0.283}, "O20": {"Vzz_1e21_V_per_m2": 1.13, "asymmetry": 0.63, "Vzz_axis": "at 80° to its shortest bond (to Ta)", "isotope": "17O", "quadrupole_coupling_size_MHz": 0.699, "highest_NQR_line_MHz": 0.197}, "O21": {"Vzz_1e21_V_per_m2": 1.07, "asymmetry": 0.68, "Vzz_axis": "at 86° to its shortest bond (to Ta)", "isotope": "17O", "quadrupole_coupling_size_MHz": 0.664, "highest_NQR_line_MHz": 0.185}, "O22": {"Vzz_1e21_V_per_m2": -1.38, "asymmetry": 0.81, "Vzz_axis": "at 32° to its shortest bond (to Ta)", "isotope": "17O", "quadrupole_coupling_size_MHz": 0.854, "highest_NQR_line_MHz": 0.233}, "O23": {"Vzz_1e21_V_per_m2": 1.71, "asymmetry": 0.72, "Vzz_axis": "at 33° to its shortest bond (to Ta)", "isotope": "17O", "quadrupole_coupling_size_MHz": 1.06, "highest_NQR_line_MHz": 0.293}, "O24": {"Vzz_1e21_V_per_m2": -1.32, "asymmetry": 0.67, "Vzz_axis": "at 72° to its shortest bond (to Ta)", "isotope": "17O", "quadrupole_coupling_size_MHz": 0.817, "highest_NQR_line_MHz": 0.228}, "O25": {"Vzz_1e21_V_per_m2": -3.95, "asymmetry": 0.15, "Vzz_axis": "at 90° to its shortest bond (to Ta)", "isotope": "17O", "quadrupole_coupling_size_MHz": 2.45, "highest_NQR_line_MHz": 0.73}, "O26": {"Vzz_1e21_V_per_m2": -0.86, "asymmetry": 0.5, "Vzz_axis": "at 34° to its shortest bond (to Ta)", "isotope": "17O", "quadrupole_coupling_size_MHz": 0.53, "highest_NQR_line_MHz": 0.152}, "O27": {"Vzz_1e21_V_per_m2": -0.59, "asymmetry": 0.55, "Vzz_axis": "at 38° to its shortest bond (to Ta)", "isotope": "17O", "quadrupole_coupling_size_MHz": 0.364, "highest_NQR_line_MHz": 0.104}, "O28": {"Vzz_1e21_V_per_m2": -1.35, "asymmetry": 0.69, "Vzz_axis": "at 71° to its shortest bond (to Ta)", "isotope": "17O", "quadrupole_coupling_size_MHz": 0.837, "highest_NQR_line_MHz": 0.233}, "O29": {"Vzz_1e21_V_per_m2": -1.4, "asymmetry": 0.77, "Vzz_axis": "at 33° to its shortest bond (to Ta)", "isotope": "17O", "quadrupole_coupling_size_MHz": 0.865, "highest_NQR_line_MHz": 0.238}, "O30": {"Vzz_1e21_V_per_m2": -1.17, "asymmetry": 0.95, "Vzz_axis": "at 26° to its shortest bond (to Ta)", "isotope": "17O", "quadrupole_coupling_size_MHz": 0.723, "highest_NQR_line_MHz": 0.193}, "O31": {"Vzz_1e21_V_per_m2": -0.43, "asymmetry": 0.69, "Vzz_axis": "at 39° to its shortest bond (to Ta)", "isotope": "17O", "quadrupole_coupling_size_MHz": 0.264, "highest_NQR_line_MHz": 0.074}, "O32": {"Vzz_1e21_V_per_m2": -1.63, "asymmetry": 0.5, "Vzz_axis": "at 78° to its shortest bond (to Ta)", "isotope": "17O", "quadrupole_coupling_size_MHz": 1.01, "highest_NQR_line_MHz": 0.289}, "O33": {"Vzz_1e21_V_per_m2": 0.88, "asymmetry": 0.92, "Vzz_axis": "at 80° to its shortest bond (to Ta)", "isotope": "17O", "quadrupole_coupling_size_MHz": 0.546, "highest_NQR_line_MHz": 0.146}, "O34": {"Vzz_1e21_V_per_m2": 0.75, "asymmetry": 0.13, "Vzz_axis": "at 85° to its shortest bond (to Ta)", "isotope": "17O", "quadrupole_coupling_size_MHz": 0.466, "highest_NQR_line_MHz": 0.139}, "O35": {"Vzz_1e21_V_per_m2": 1.17, "asymmetry": 0.65, "Vzz_axis": "at 76° to its shortest bond (to Ta)", "isotope": "17O", "quadrupole_coupling_size_MHz": 0.725, "highest_NQR_line_MHz": 0.203}, "O36": {"Vzz_1e21_V_per_m2": 1.58, "asymmetry": 0.22, "Vzz_axis": "at 34° to its shortest bond (to Ta)", "isotope": "17O", "quadrupole_coupling_size_MHz": 0.981, "highest_NQR_line_MHz": 0.291}, "O37": {"Vzz_1e21_V_per_m2": 1.76, "asymmetry": 0.5, "Vzz_axis": "at 31° to its shortest bond (to Ta)", "isotope": "17O", "quadrupole_coupling_size_MHz": 1.09, "highest_NQR_line_MHz": 0.314}, "O38": {"Vzz_1e21_V_per_m2": 1.28, "asymmetry": 0.85, "Vzz_axis": "at 79° to its shortest bond (to Ta)", "isotope": "17O", "quadrupole_coupling_size_MHz": 0.792, "highest_NQR_line_MHz": 0.215}, "O39": {"Vzz_1e21_V_per_m2": 0.77, "asymmetry": 0.16, "Vzz_axis": "at 84° to its shortest bond (to Ta)", "isotope": "17O", "quadrupole_coupling_size_MHz": 0.479, "highest_NQR_line_MHz": 0.143}}}, "structure": {"cell": {"a": 5.878, "b": 5.923, "c": 33.305, "alpha": 93.41, "beta": 90.06, "gamma": 119.64}, "sites": [["Sr", "1a", 0, 0, 0], ["Sr", "1a", 0.0044, 0.0313, 0.1104], ["Sr", "1a", 0.0333, 0.1051, 0.3121], ["Sr", "1a", 0.1372, 0.3041, 0.527], ["Sr", "1a", 0.1428, 0.2732, 0.4221], ["Sr", "1a", 0.2206, 0.4686, 0.7669], ["Sr", "1a", 0.2582, 0.4999, 0.8719], ["Sr", "1a", 0.3133, 0.6629, 0.9814], ["Sr", "1a", 0.3493, 0.7271, 0.1847], ["Sr", "1a", 0.3857, 0.7682, 0.2945], ["Sr", "1a", 0.4549, 0.9382, 0.4044], ["Sr", "1a", 0.4803, 0.9773, 0.6011], ["Sr", "1a", 0.5678, 0.157, 0.8151], ["Sr", "1a", 0.5737, 0.1288, 0.71], ["Sr", "1a", 0.6547, 0.3454, 0.051], ["Sr", "1a", 0.6944, 0.4194, 0.243], ["Sr", "1a", 0.7959, 0.6164, 0.479], ["Sr", "1a", 0.8308, 0.644, 0.5841], ["Sr", "1a", 0.8901, 0.795, 0.6929], ["Sr", "1a", 0.9047, 0.8348, 0.8898], ["Ta", "1a", 0.0233, 0.0715, 0.2144], ["Ta", "1a", 0.2627, 0.3865, 0.647], ["Ta", "1a", 0.3296, 0.6892, 0.0796], ["Ta", "1a", 0.4702, 0.961, 0.5029], ["Ta", "1a", 0.6789, 0.3774, 0.147], ["Ta", "1a", 0.6871, 0.2491, 0.935], ["Ta", "1a", 0.823, 0.524, 0.359], ["Ta", "1a", 0.8972, 0.812, 0.7912], ["O", "1a", 0.01, 0.5748, 0.115], ["O", "1a", 0.0207, 0.2508, 0.9346], ["O", "1a", 0.0437, 0.9005, 0.3749], ["O", "1a", 0.0642, 0.3124, 0.6935], ["O", "1a", 0.1028, 0.3768, 0.043], ["O", "1a", 0.1095, 0.0098, 0.6314], ["O", "1a", 0.1294, 0.1284, 0.826], ["O", "1a", 0.1352, 0.8789, 0.249], ["O", "1a", 0.1387, 0.4612, 0.6005], ["O", "1a", 0.1541, 0.5209, 0.3591], ["O", "1a", 0.1625, 0.7542, 0.5353], ["O", "1a", 0.196, 0.8837, 0.7543], ["O", "1a", 0.2123, 0.8924, 0.0501], ["O", "1a", 0.2412, 0.0275, 0.4671], ["O", "1a", 0.2393, 0.3937, 0.2491], ["O", "1a", 0.3481, 0.1808, 0.1797], ["O", "1a", 0.385, 0.6438, 0.4681], ["O", "1a", 0.4611, 0.4881, 0.1127], ["O", "1a", 0.48, 0.1662, 0.9809], ["O", "1a", 0.4862, 0.7629, 0.6627], ["O", "1a", 0.5306, 0.8722, 0.9192], ["O", "1a", 0.5511, 0.2785, 0.5385], ["O", "1a", 0.5527, 0.0277, 0.1145], ["O", "1a", 0.5784, 0.3349, 0.8882], ["O", "1a", 0.5969, 0.386, 0.647], ["O", "1a", 0.6021, 0.7459, 0.8269], ["O", "1a", 0.6255, 0.7714, 0.043], ["O", "1a", 0.6282, 0.4403, 0.4058], ["O", "1a", 0.6605, 0.4952, 0.7554], ["O", "1a", 0.663, 0.1499, 0.341], ["O", "1a", 0.6979, 0.8894, 0.5397], ["O", "1a", 0.703, 0.6087, 0.3128], ["O", "1a", 0.7193, 0.9948, 0.2478], ["O", "1a", 0.7794, 0.1696, 0.4689], ["O", "1a", 0.7966, 0.02, 0.7588], ["O", "1a", 0.8069, 0.7265, 0.1803], ["O", "1a", 0.8987, 0.2693, 0.1801], ["O", "1a", 0.9008, 0.6223, 0.9535], ["O", "1a", 0.9975, 0.6022, 0.8251]], "relaxed_in": "r²SCAN", "starting_structure": "a calculated one from the Alexandria database"}, "ground_state": {"method": "r²SCAN", "program": "dft", "energy_above_hull_meV_per_atom": 27, "magnetic_order": "none", "kind_of_order_is_decided_in_this_method": false}, "notes_on_the_results": {"notes": ["In 10²¹ V/m², Vzz comes out as +1.58 (asymmetry 0.45) at Ta1 and +4.21 (asymmetry 0.28) at Ta5. That isn't given as a value, since it changes much with the k-points.", "At O8, a coarser mesh of k-points changes the gradient by 7%.", "By Löwdin's projections, O10's p orbital along the axis of Vzz holds 1.71 electrons, and the two across it 1.63 each on average; O2's p orbital along the axis of Vzz holds 1.71 electrons, and the two across it 1.63 each on average; O25's p orbital along the axis of Vzz holds 1.71 electrons, and the two across it 1.63 each on average. These counts move charge from anions to cations, so they compare only between sites with like neighbours, and to about 0.03 electron. In our tests an imbalance of under 0.2 electron followed the gradient poorly.", "At Sr1, Sr2, Sr3, Sr4, Sr5, Sr6, Sr7, Sr8, Sr9, Sr10, Sr11, Sr12, Sr13, Sr14, Sr15, Sr16, Sr17, Sr18, Sr19, Sr20, Ta2, Ta3, Ta4, Ta6, Ta7 and Ta8, a coarser mesh of k-points may change the gradient by up to a quarter, or by 0.04 × 10²¹ V/m² where it is small.", "Where the asymmetry is near 1, Vzz's sign and axis say little.", "The remaining notes are on the crystal's structure and ground state.", "The magnetic order is undecided, since the lowest states are too close to rank with confidence.", "The ground state's Fermi level lies about 0.6 eV above a gap of about 3.6 eV, with 2 electrons between them for every 67 atoms."]}, "run_times": {"this_property": ["r²SCAN single point with electric field gradients, 2 runs (67 atoms): 3.5 min (56 k-points) and 12 min (126 k-points) on 16 vCPUs (AMD EPYC).", "r²SCAN single point (67 atoms, 162 k-points): 20 min on 16 vCPUs (AMD EPYC).", "Together these used 9.3 vCPU-hours."]}}